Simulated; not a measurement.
{"material": "amorphous Hf₈₆Al₁₄ oxide", "family": "amorphous high-κ oxides", "design": {"base": "Hf", "second": "Al", "second_percent": 14, "third": null, "third_percent": 0, "fourth": null, "fourth_percent": 0, "nitrogen": 0}, "nominal_atomic_percent": {"Al": 4.78, "Hf": 29.35, "O": 65.87}, "method": "One cell of this glass, which learned potentials quenched from the melt and DFT then relaxed. One cell's values scatter about the glass's. Springs kept the hot anions from pairing. So fast a quench leaves more disorder than a real glass has, and the composition may really crystallise or unmix. VASP then calculated the cells in r²SCAN+rVV10 at one k-point, without spin. A cell counts as relaxed if no force is over 0.15 eV/Å. A learned potential proposes how the ions follow a strain or a field, and directions in which it slides are pinned. That can leave one cell's modulus a fifth too high. The moduli are Voigt's averages, an upper bound. Neighbours are counted within 1.32 times the cation's usual distance to its three nearest anions, and their means are over the cations. The mean bond length averages each kind of bond's median. The formation energy is from the elements' crystals and molecules, whose runs had their own cutoff and k-meshes, with no correction. The electrons' responses are plain r²SCAN's. The spectrum is of independent electrons on a finer mesh, with the empty bands raised by HSE06's shift. Tauc's line is fitted where α is 30,000 to 200,000 per cm, and no gap is given where it ends well below the cells' lowest transitions. The index is at 633 nm, from ε∞ in a finite field, with that spectrum's dispersion.", "check_against_measurements": {"summary": "Against measurements on dense films and bulk glasses of oxides and oxynitrides, this method's mean error, and its root-mean-square error in a change, were: density 1% low and 5% (45 cases); Young's modulus 18% low and 21% (29 cases); index 1% high and 3% (34 cases); dielectric constant κ 3% low and 37% (76 cases); Tauc gap 13% low and 23% (31 cases, and 1 with no value). Over amorphous materials of all sorts, they were 1% high and 2% for 50 bond lengths, and 1% high and 13% for 53 coordination numbers. No formation energy or thermal conductivity was compared.", "properties": {"density": {"bar": "met", "least_change_taken_as_resolved": "12%"}, "Young's modulus": {"bar": "missed, with an error in a change of 21% (23% among films), against a bar of 11% and 64% for predicting no change", "least_change_taken_as_resolved": "26%"}, "refractive index": {"bar": "missed, with an error in a change of 4.1% among films, against a bar of 3.5% and 19% for predicting no change", "least_change_taken_as_resolved": "7%"}, "dielectric constant κ": {"bar": "missed, with an error in a change of 37% (45% among films), against a bar of 15% and 90% for predicting no change", "least_change_taken_as_resolved": "57%"}, "Tauc gap": {"bar": "missed, with an error in a change of 23%, against a bar of 9% and 39% for predicting no change", "least_change_taken_as_resolved": "26%"}, "mean bond length": {"bar": "missed, with an error in a change of 2.7% among films, against a bar of 2% and 22% for predicting no change", "least_change_taken_as_resolved": "4%"}, "mean coordination number": {"bar": "missed, with an error in a change of 13% (15% among films), against a bar of 10% and 69% for predicting no change", "least_change_taken_as_resolved": "17%"}}}, "atoms_in_the_cell": {"Al": 4, "Hf": 29, "O": 64}, "density_g_per_cm3": 9.061, "mean_coordination": 6.212, "mean_bond_length_angstrom": 2.087, "formation_energy_ev_per_atom": -3.687, "failures": ["It gave no elastic constants. They came out unstable, which this method's noise can cause."], "structure_from_the_learned_potential": {"cubic_cell_side_angstrom": 10.502, "positions_angstrom": {"Al": [[8.7, 8.728, 5.805], [6.52, 4.372, 3.552], [2.197, 1.201, 4.213], [0.42, 6.5, 5.704]], "Hf": [[6.41, 9.761, 7.534], [4.384, 1.631, 9.947], [7.942, 1.695, 1.096], [5.59, 6.882, 6.158], [4.015, 1.309, 6.603], [0.863, 6.939, 9.602], [8.217, 6.867, 2.766], [2.832, 7.913, 4.694], [0.125, 3.532, 2.391], [6.161, 9.69, 4.195], [0.686, 2.997, 6.743], [9.14, 4.076, 9.433], [9.772, 9.228, 1.049], [7.959, 7.257, 9.279], [8.296, 5.144, 6.011], [1.532, 9.856, 6.728], [4.832, 1.796, 2.688], [3.739, 4.205, 7.86], [0.962, 6.698, 2.356], [2.643, 4.433, 0.523], [4.323, 7.309, 9.415], [6.03, 4.568, 0.507], [9.279, 10.199, 8.421], [6.743, 2.53, 7.936], [3.028, 4.423, 4.321], [8.397, 1.564, 4.535], [2.814, 9.692, 1.581], [6.229, 9.216, 0.934], [0.972, 1.287, 10.155]], "O": [[4.122, 3.012, 0.992], [8.276, 10.05, 4.597], [5.716, 0.33, 5.927], [1.16, 8.054, 0.785], [9.491, 0.684, 10.279], [1.363, 2.876, 0.863], [3.421, 10.035, 7.203], [7.886, 0.871, 7.487], [2.841, 0.492, 10.394], [3.948, 6.053, 5.114], [2.242, 4.896, 2.468], [9.99, 8.076, 2.818], [6.894, 8.459, 5.731], [2.652, 7.923, 2.728], [8.219, 8.594, 7.623], [8.577, 7.402, 0.851], [6.778, 8.264, 2.777], [2.483, 3.994, 6.261], [5.84, 0.893, 0.725], [5.186, 3.117, 6.745], [10.018, 9.703, 6.509], [1.844, 1.371, 6.104], [9.271, 7.061, 5.337], [6.549, 1.19, 3.584], [5.289, 8.208, 7.864], [10.395, 4.899, 6.24], [3.074, 2.275, 8.406], [7.499, 5.243, 9.885], [0.836, 10.485, 1.314], [5.423, 0.911, 8.387], [4.661, 8.455, 5.008], [2.862, 0.992, 2.537], [9.308, 3.375, 0.811], [8.055, 10.202, 1.611], [4.804, 3.877, 3.545], [7.574, 2.58, 9.777], [4.302, 5.657, 0.316], [7.647, 3.544, 4.718], [2.459, 7.743, 8.89], [9.706, 5.979, 8.831], [7.255, 6.226, 7.289], [6.831, 5.875, 4.675], [7.279, 9.533, 9.58], [4.634, 5.934, 7.807], [1.498, 6.218, 4.356], [6.603, 3.089, 1.919], [1.479, 7.778, 6.327], [9.833, 5.344, 2.902], [4.241, 8.866, 0.329], [6.204, 7.395, 10.344], [6.884, 5.48, 2.159], [4.839, 10.007, 2.583], [0.815, 5.557, 0.619], [9.783, 2.104, 5.794], [0.791, 0.179, 8.459], [9.879, 8.501, 9.539], [8.269, 3.764, 7.528], [2.288, 4.977, 9.105], [3.858, 1.801, 4.61], [9.309, 1.985, 2.836], [1.392, 2.871, 3.924], [5.262, 3.513, 9.268], [0.176, 2.858, 8.702], [2.035, 9.873, 4.633]]}}, "structure_relaxed_by_dft": {"cubic_cell_side_angstrom": 10.495, "positions_angstrom": {"Al": [[8.7, 8.714, 5.806], [6.521, 4.368, 3.537], [2.19, 1.193, 4.214], [0.425, 6.483, 5.698]], "Hf": [[6.403, 9.759, 7.516], [4.384, 1.633, 9.935], [7.931, 1.69, 1.105], [5.59, 6.873, 6.148], [4.017, 1.318, 6.588], [0.863, 6.937, 9.59], [8.215, 6.859, 2.787], [2.835, 7.893, 4.689], [0.118, 3.523, 2.392], [6.16, 9.678, 4.182], [0.697, 2.982, 6.753], [9.126, 4.073, 9.437], [9.76, 9.216, 1.05], [7.953, 7.25, 9.262], [8.303, 5.129, 6.004], [1.546, 9.831, 6.752], [4.83, 1.806, 2.685], [3.742, 4.212, 7.855], [0.956, 6.688, 2.357], [2.626, 4.429, 0.523], [4.317, 7.319, 9.401], [6.007, 4.585, 0.512], [9.272, 10.196, 8.419], [6.743, 2.536, 7.937], [3.023, 4.403, 4.317], [8.38, 1.556, 4.548], [2.818, 9.68, 1.579], [6.232, 9.196, 0.931], [0.971, 1.279, 10.161]], "O": [[4.124, 3.025, 0.976], [8.278, 10.037, 4.602], [5.706, 0.337, 5.9], [1.158, 8.039, 0.786], [9.481, 0.68, 10.283], [1.361, 2.867, 0.867], [3.444, 10.027, 7.199], [7.88, 0.879, 7.469], [2.846, 0.491, 10.397], [3.949, 6.034, 5.111], [2.224, 4.879, 2.464], [9.977, 8.067, 2.818], [6.892, 8.458, 5.729], [2.648, 7.911, 2.727], [8.215, 8.593, 7.614], [8.565, 7.409, 0.852], [6.771, 8.251, 2.769], [2.486, 3.985, 6.264], [5.83, 0.895, 0.721], [5.18, 3.124, 6.738], [10.023, 9.682, 6.516], [1.854, 1.358, 6.111], [9.267, 7.047, 5.329], [6.546, 1.19, 3.571], [5.299, 8.202, 7.863], [10.398, 4.887, 6.244], [3.061, 2.291, 8.418], [7.479, 5.238, 9.865], [0.84, 10.467, 1.321], [5.42, 0.919, 8.364], [4.669, 8.437, 4.994], [2.866, 0.988, 2.54], [9.297, 3.368, 0.821], [8.035, 10.188, 1.607], [4.804, 3.892, 3.526], [7.575, 2.578, 9.774], [4.28, 5.665, 0.309], [7.639, 3.542, 4.711], [2.452, 7.778, 8.879], [9.69, 5.98, 8.831], [7.255, 6.22, 7.272], [6.835, 5.877, 4.657], [7.274, 9.53, 9.565], [4.632, 5.941, 7.797], [1.503, 6.204, 4.353], [6.588, 3.095, 1.92], [1.481, 7.761, 6.322], [9.818, 5.336, 2.914], [4.242, 8.862, 0.322], [6.196, 7.382, 10.332], [6.89, 5.48, 2.144], [4.833, 9.998, 2.581], [0.799, 5.545, 0.617], [9.784, 2.107, 5.788], [0.794, 0.199, 8.452], [9.874, 8.501, 9.53], [8.268, 3.768, 7.527], [2.284, 5.006, 9.097], [3.84, 1.844, 4.601], [9.293, 1.971, 2.841], [1.377, 2.858, 3.93], [5.269, 3.51, 9.253], [0.174, 2.861, 8.712], [2.041, 9.859, 4.64]]}}, "run_times": ["melt and quench on the learned potential PET-MAD-S 1.6 (with VASP's single points, to correct its pressure), 3 runs (97 atoms): 2,963 to 7,247 s each on 4 vCPUs (AMD EPYC, Intel Xeon).", "r²SCAN+rVV10 relaxation in VASP, 6 runs (97 to 102 atoms): 261 to 486 s each on 16 vCPUs (AMD EPYC, Intel Xeon).", "r²SCAN response to a field in VASP, 4 runs (97 to 102 atoms): 1,093 to 2,448 s each on 16 vCPUs (AMD EPYC, Intel Xeon).", "r²SCAN+rVV10 force constants in VASP, 4 runs (97 to 102 atoms): 506 to 1,133 s each on 16 vCPUs (AMD EPYC).", "r²SCAN+rVV10 elastic constants in VASP, 5 runs (97 to 102 atoms): 752 to 1,964 s each on 16 vCPUs (AMD EPYC, Intel Xeon).", "HSE06 levels in VASP, 4 runs (97 to 102 atoms): 182 to 470 s each on 16 vCPUs (AMD EPYC, Intel Xeon).", "r²SCAN optical spectrum in VASP, 4 runs (97 to 102 atoms): 512 to 735 s each on 16 vCPUs (AMD EPYC, Intel Xeon).", "melt and quench on the learned potential PET-MAD-S 1.6, 3 runs (100 to 102 atoms): 5,685 to 9,677 s each on 4 vCPUs (AMD EPYC).", "r²SCAN+rVV10 elastic constants in VASP, with no result: 1,196 s on 16 vCPUs (AMD EPYC)."]}